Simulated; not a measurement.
{"step": "Cu(P(CH3)3)(Cp)* + O* → Cu(P(CH3)3)* + cyclo[CH(O)CHCHCHCH]*", "abbreviations": {"Cp": "cyclopentadienyl, C5H5"}, "face": "Cu(111)", "about": "Part of a network of reactions for the thermal atomic layer deposition of Cu on itself. The slab was cut from the crystal at rev-vdW-DF2's lattice (a = 3.608 Å), and is 6.2 Å thick, with its lowest 50% of atoms held. In rev-vdW-DF2's tests of this slab with Cl, CO and an adatom, a finer k-mesh than the energies' moved an energy of adsorption by up to 0.02 eV (1.4%), a wider cell (where the site was the same) by 0.03 eV (2.2%), and more held layers by 0.04 eV (3.0%), where the percentages are of those energies' mean size.", "method": "Plane-wave PAW DFT in our DFT code. rev-vdW-DF2 made the structures and vibrations, from starts that learned potentials proposed, and r²SCAN+rVV10, optB88-vdW and RPBE are single points on those structures. optB88-vdW is close kin to rev-vdW-DF2, so their agreement shows little, and RPBE has no dispersion, so it binds large fragments too weakly. A star marks what is adsorbed. Each fragment is alone in its cell on a clean face, where a film that grows is crowded and rough. Energies are electronic, with no zero-point energy unless they say so. The slab is Cu100, with its lowest 50 atoms held, in a cell of 1.41 nm² by 25 Å, with a dipole correction. Its k-mesh is 2×2 shifted for structures and 3×3 shifted for energies, which are extrapolated from a Gaussian smearing of 0.2 eV. Each energy had a search for lower electronic states. rev-vdW-DF2's also tested for a magnet, and the other methods have spin only where it found one. Wavenumbers are with the slab held still, so by the reduced mass the stretch of a bond to one of its atoms is too low, by up to about half where that atom is much the lighter. Reactants and products are each at their lowest found, and apart, from runs that aren't among those timed here. For a metal complex that any cycle doses, a whole silane, H2, O2, O3 and N2O, that is only among the forms in which it lands from the gas. Atoms count as bonded within 1.22 times the sum of their covalent radii plus 0.1 Å, and hollows of different stacking aren't told apart.", "search": "The learned potential PET-MAD began 64 scans, and refined the lowest. DFT tried 1 of the lowest paths, and a lower one may exist. Moves between sites and conformers are taken to be faster than the step. One calculator jumped between all these structures, which is the likely cause of any warning on its trajectory's energy.", "known_errors": ["Against 15 barriers of small molecules on Ru, Rh, Ir and NiAl, derived from measurements (three are those of functionals that match molecular beams, one of them RPBE), the mean absolute error was 0.41 eV (46% of the mean size) in rev-vdW-DF2, 0.50 (55%) in r²SCAN+rVV10, 0.35 (39%) in optB88-vdW and 0.16 (18%) in RPBE. On average rev-vdW-DF2 put the 7 from the gas 0.56 eV (77%) too low, the 5 splittings on the surface 0.29 eV (31%) too low and the 3 recombinations 0.28 eV (22%) too high. In rev-vdW-DF2, 29 differences between them of over 0.2 eV (0.87 on average) were 58% off, and 86% had the right sign. So rev-vdW-DF2 missed our pass mark (0.2 eV and 25%, with differences under 50% off and 85% right in sign). RPBE met it. Trends between faces are barely tested. No measured case had a halogen, a precursor or a large ligand, or was on Mo or a silicide.", "In all 26 whole reactions that were checked against tabulated enthalpies (of metal halides, carbonyls and RuO₄), all four methods put the way from the gaseous precursor to the film too far uphill, by a mean 1.6 to 1.9 eV a molecule (47% to 57% of the mean size). Their spread doesn't show this error, and how it's shared among the steps is unknown.", "A random 162 steps were searched again on PET-MAD alone, about three times as hard and from another seed. In rev-vdW-DF2 its top was over 0.1 eV lower (about 14% of a typical barrier) in 24, and that much higher in 11. Only 10 of the lower ones were converged saddles that lead to the products, and those were at most 0.5 eV lower.", "As a test of the program alone, VASP made r²SCAN+rVV10 single points on the same structures for 1099 steps of smaller fragments without spin. Its barriers differed from our DFT code's by a mean 0.004 eV (0.6% of their mean size), and by at most 0.03."], "outcome": "On the lowest proposed path DFT couldn't converge this step's saddle, so the barrier is only an estimate, which may be too high or too low. The top is no stationary point: DFT relaxed it with its reacting coordinates held where PET-MAD's path was highest, and with springs on any other bond within the adsorbate that was about to part. ", "reaction_energy_eV": {"rev-vdW-DF2": 0.36, "r²SCAN+rVV10": 0.5, "optB88-vdW": 0.43, "RPBE": 0.25, "range": "0.25 eV, 65% of their mean size (0.14 eV without RPBE)", "signs": "agree"}, "in_rev-vdW-DF2": {"apart": {"Cu(P(CH3)3)(Cp)*": "Cu to 3 Cu; C to 1 Cu (×2)", "O*": "O to 3 Cu", "Cu(P(CH3)3)*": "Cu to 3 Cu", "cyclo[CH(O)CHCHCHCH]*": "O to 2 Cu; C to 1 Cu (×3)"}, "at_the_top": {"bonds_to_the_slab_Å": {"Cu1–Cu(s)": [2.42, 2.42, 2.44], "C21–Cu(s)": [2.27], "O25–Cu(s)": [2.02, 2.04]}, "own_bonds_Å": {"Cu1–P6": 2.2, "C2–P6": 1.83, "P6–C7": 1.83, "P6–C11": 1.83, "C15–C17": 1.36, "C17–C19": 1.47, "C19–C21": 1.38, "C15–C23": 1.52, "C21–C23": 1.52, "C23–O25": 1.43}, "bader_charge_e": -0.34, "bader_charges_e": {"Cu1": 0.09, "C2": -0.54, "P6": 1.57, "C7": -0.54, "C11": -0.53, "C15": -0.07, "C17": -0.06, "C19": -0.08, "C21": -0.12, "C23": 0.5, "O25": -1.05}, "work_function_eV": {"clean": 5.04, "with_it": 3.49}, "d_band_centre_of_the_bonded_atoms_when_clean_eV": -2.45, "largest_move_of_a_slab_atom_Å": 0.19, "wavenumbers_cm-1": "20 33 34 57 62 66 73 87 107 118 144 152 180 183 197 206 210 224 239 244 291 339 381 545 563 646 680 713 714 715 770 772 793 823 826 828 877 882 933 935 938 943 987 996 1052 1070 1197 1203 1251 1269 1271 1291 1330 1393 1399 1405 1408 1410 1414 1423 1514 2844 2931 2933 2940 3009 3013 3022 3025 3030 3037 3084 3095 3105 3120"}}, "notes": ["Whatever has over nine atoms other than H is in a wider cell than the rest. Each energy is taken against its own cell's clean slab.", "In optB88-vdW the top lies below the reactants or the products, so the barrier is only the rise to the higher of those."], "run_times": ["a search for a fragment's poses with the learned potential PET-MAD (124 atoms): 1,617 s on 16 vCPUs (AMD EPYC).", "a search for a step's saddles with the learned potential PET-MAD (125 atoms): 8,683 s on 16 vCPUs (Intel Xeon).", "rev-vdW-DF2 search for a saddle and its ends in our DFT code, with the learned potential PET-MAD choosing the steps (125 atoms): 12,733 s on 16 vCPUs (Intel Xeon).", "rev-vdW-DF2 relaxation of a slab in our DFT code (100 atoms): 52 s on 16 vCPUs (AMD EPYC).", "rev-vdW-DF2 single point on a slab in our DFT code, with a search for lower electronic states, 3 runs (100 to 125 atoms): 39 to 812 s each on 16 vCPUs (AMD EPYC, Intel Xeon).", "r²SCAN+rVV10 single point on a slab in our DFT code, with a search for lower electronic states, 2 runs (100 to 125 atoms): 264 to 604 s each on 16 vCPUs (AMD EPYC, Intel Xeon).", "optB88-vdW single point on a slab in our DFT code, with a search for lower electronic states, 2 runs (100 to 125 atoms): 120 to 194 s each on 16 vCPUs (AMD EPYC, Intel Xeon).", "RPBE single point on a slab in our DFT code, with a search for lower electronic states, 2 runs (100 to 125 atoms): 118 to 271 s each on 16 vCPUs (Intel Xeon).", "rev-vdW-DF2 force constants of an adsorbate by finite differences in our DFT code, 5 runs (125 atoms): 970 to 1,902 s each on 16 vCPUs (AMD EPYC, Intel Xeon)."]}